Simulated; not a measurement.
{"formula": "CaBiO3", "space_group": "R3", "property": "spin–orbit splittings at the band edges", "method": {"name": "r²SCAN with spin–orbit coupling", "program": "dft", "known_error": "In our tests on 11 semiconductors with no atom heavier than tellurium, r²SCAN's split-off energies were typically 5% under the measured ones (in Carrier and Wei, arXiv:cond-mat/0403409), while its gaps are usually too narrow, and its spin splittings have had only one test against measurement (Sakano et al., arXiv:1205.3005)."}, "notes": ["The bands, and so the gap, were made self-consistent with spin–orbit coupling, with no atom moved.", "Coordinates of k are in the reciprocal axes of the conventional cell.", "The remaining notes are on the crystal's structure and ground state.", "The gap in r²SCAN is typically 20 to 30% too narrow, by our tests."], "caution": "The crystal's structure or ground state is in some doubt; see the notes after the results.", "values": {"r²SCAN_gap_without_the_coupling_eV": 2.02, "r²SCAN_gap_with_the_coupling_eV": 2.0, "valence_top_at": "zone-boundary point k = (0, 0, 1.5)", "conduction_bottom_at": "near k = (0.04, 0, 0.04)", "valence_spin_splitting_meV": 0, "valence_spin_splitting_coefficient_α_eV_Å": "under 0.05", "conduction_spin_splitting_meV": 9, "conduction_spin_splitting_coefficient_α_eV_Å": 0.09}, "structure": {"cell": {"a": 5.853, "c": 15.031}, "sites": [["Ca", "3a", 0, 0, 0], ["Ca", "3a", 0, 0, 0.2766], ["Bi", "3a", 0, 0, 0.4905], ["Bi", "3a", 0, 0, 0.78], ["O", "9b", 0.0572, 0.7138, 0.5566], ["O", "9b", 0.0695, 0.3779, 0.0656]], "relaxed_in": "r²SCAN", "starting_structure": "a calculated one from the Open Quantum Materials Database"}, "ground_state": {"method": "r²SCAN", "program": "dft", "energy_above_hull_meV_per_atom": 12, "magnetic_order": "none"}, "notes_on_the_results": {"notes": ["Without the coupling, neither edge is a threefold level that lies clear of the other bands, so no split-off energy is given.", "Spins at the valence edge: the band's two branches lie within 1 meV of each other. Near the zone-boundary point k = (0, 0, 1.5) they have no splitting that is linear in k, or one with a coefficient under 0.05 eV Å.", "Spins at the conduction edge: the band's two branches lie 8.7 meV apart. The edge lies 0.055 Å⁻¹ from Γ, where time reversal makes them meet, and 2.1 meV lower than the band there. Near Γ they part by 2αk, with a linear coefficient α of 0.09 eV Å across [0 0 1] and next to nothing along it. The spins mix Rashba's pattern with a radial one. Their component along any one axis makes up at most 50% of their squared length, with each direction of k weighted by its splitting squared. By the same measure, Rashba's pattern makes up 84%.", "The remaining notes are on the crystal's structure and ground state.", "Another structure of this formula, one from OQMD in space group R3 too but with its atoms arranged differently, lies 12 meV per atom below the crystal."]}, "run_times": {"this_property": ["r²SCAN+SOC single point with band energies (10 atoms, 4×4×4 k-mesh, with a search for the band edges over many further k-points): 19 s on 16 vCPUs (AMD EPYC)."]}}